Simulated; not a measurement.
{"formula": "Rb2CdNiF6", "space_group": "Fm-3m", "property": "electric field gradients and quadrupole couplings", "method": {"name": "r²SCAN+U (U = 2.4 eV on Ni)", "program": "dft", "known_error": "In our tests on 74 crystals, none a known magnet or with a U, 83 quadrupole couplings lay typically 10% from the measured ones, but small ones can be far off, and in four salts with nearly degenerate d orbitals Fe's Mössbauer splittings were mostly 1.6 to 3 times too large."}, "notes": ["The gradients are for atoms at rest. Vzz is the tensor's principal value of largest size.", "The gradients are those of the magnetic state, whose order, uneven filling of the orbitals or slight distortion can give a site a gradient or an asymmetry that the structure's symmetry forbids. Where it makes a site's atoms differ, the largest is given.", "The remaining notes are on the crystal's structure and ground state.", "In our tests on five chlorides and bromides, the gap in r²SCAN with a U was up to 1.5 eV too narrow. We have tested no fluoride, whose gap may be several eV too narrow.", "r²SCAN+U can choose the wrong magnetic order, or give one to a crystal that really has none."], "caution": "The crystal's structure or ground state is in some doubt; see the notes after the results.", "structure": {"cell": {"a": 8.472}, "sites": [["Rb", "8c", 0.25, 0.25, 0.25], ["Cd", "4a", 0, 0, 0], ["Ni", "4b", 0.5, 0.5, 0.5], ["F", "24e", 0.2619, 0, 0]], "relaxed_in": "r²SCAN+U (U = 2.4 eV on Ni)", "starting_structure": "a calculated one from the Alexandria database"}, "values": {"sites": {"Rb": {"Vzz_1e21_V_per_m2": 0.0}, "Cd": {"Vzz_1e21_V_per_m2": 0.016, "asymmetry": 0.0}, "Ni": {"Vzz_1e21_V_per_m2": 0.0}, "F": {"Vzz_1e21_V_per_m2": 9.6, "asymmetry": 0.0, "Vzz_axis": "along ⟨100⟩ (along its bonds to Cd and Ni)"}}}, "ground_state": {"method": "r²SCAN+U", "program": "dft", "energy_above_hull_meV_per_atom": 0, "magnetic_order": "antiferromagnetic"}, "notes_on_the_results": {"notes": ["Among the atoms of F, Vzz lies along 3 different directions.", "By Löwdin's projections, F's p orbital along the axis of Vzz holds 1.85 electrons, and the two across it 1.97 each on average. These counts move charge from anions to cations, so they compare only between sites with like neighbours, and to about 0.03 electron. In our tests an imbalance of under 0.2 electron followed the gradient poorly.", "The remaining notes are on the crystal's structure and ground state.", "In rougher runs, whose k-points may differ, another magnetic order lies only 1.0 meV per Ni above the one that is given, and has a gap in r²SCAN+U that is about 0.3 eV wider."]}, "run_times": {"this_property": ["r²SCAN+U single point with electric field gradients (20 atoms, 216 k-points, spin-polarised): 20 s on 16 vCPUs (AMD EPYC).", "r²SCAN+U single point (20 atoms, 216 k-points, spin-polarised): 17 s on 16 vCPUs (AMD EPYC).", "Together these used 9.9 vCPU-minutes."]}}